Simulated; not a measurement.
{"formula": "Ca3RhZn", "space_group": "Pmmn", "property": "orbital make-up of the electronic states", "method": {"name": "r²SCAN, with Löwdin's projections of the states", "program": "our DFT code", "known_error": "In our tests on 61 crystals, our DFT code and VASP agreed within 0.05 eV on a centre and 1 point on a share nine times in ten, but another choice of orbitals often changes a share by 10 to 60% of itself, and typically moves a centre by 0.1 eV, or by 0.3 for an early metal's d and 0.7 for a metal's p."}, "notes": ["Our DFT code projects the states on free atoms' orbitals, made orthogonal by Löwdin's method, and our own script averages over energy, so counts and shares are approximate.", "A shell's centre is the mean energy of the middle 80% of its filled states, over all its element's atoms, and its marks are the means around their 10% and 90% points. Its count includes its share of the bonds, so a formally empty shell has one too.", "In our tests against measurement (in arXiv:1505.05245 and arXiv:2007.11150), r²SCAN put the d states of Zn and Cd 1.6 to 3.2 eV too high.", "Energies are from the Fermi level, and states are counted down to −12 eV, or −17 for Zn 3d. A shell may have gaps between its marks, so its centre is a mean and needn't be a level. Weight in a distant band can pull a mark far out, and the centre too.", "Densities of states are of both spins, and are converged to about 5%, except beside narrow peaks and in dips. Those at the Fermi level are averaged over about 0.1 eV, so beside a steep edge they take in its tail.", "The empty d shell of Ca is projected on for the shares, and not for the counts.", "The d shell of Ca is wide enough to take in part of the neighbours' states, so its weight at the Fermi level can be too high."], "caution": "Some of these results are doubtful; see the notes after them.", "structure": {"origin_choice": 2, "cell": {"a": 4.34, "b": 9.223, "c": 6.618}, "sites": [["Ca", "2a", 0.25, 0.25, 0.2382], ["Ca", "4e", 0.25, 0.0543, 0.7788], ["Rh", "2b", 0.25, 0.75, 0.0545], ["Zn", "2b", 0.25, 0.75, 0.4264]], "relaxed_in": "r²SCAN", "starting_structure": "a calculated one from the Alexandria database"}, "values": {"filled_shells": {"Rh 4d": {"electrons_per_atom": 9.1, "centre_eV": -1.94, "lower_mark_eV": -2.5, "upper_mark_eV": -1.3}, "Zn 3d": {"electrons_per_atom": 10.0, "centre_eV": -7.33, "lower_mark_eV": -7.4, "upper_mark_eV": -7.3}}, "states_at_the_fermi_level_per_eV_per_atom": 0.51, "mean_states_per_eV_per_atom_in_ranges_from_the_fermi_level": {"−1.5 to 0 eV": 0.49, "−0.3 to 0 eV": 0.48, "0 to 0.3 eV": 0.57, "0 to 1.5 eV": 0.8}, "shares_at_the_fermi_level_percent": {"Ca 3d": 44, "Rh 4d": 10, "the rest": 46}, "states_at_the_fermi_level_per_eV_per_atom_of_its_element": {"Ca 3d": 0.37, "Rh 4d": 0.25, "Zn 3d": 0.006}}, "ground_state": {"method": "r²SCAN", "program": "our DFT code", "energy_above_hull_meV_per_atom": 36, "magnetic_order": "none"}, "repeats": [{"of": "the analysis of the shells", "report": ["Our own script projected VASP's r²SCAN states of our DFT code's structure on free atoms' orbitals, made orthogonal by Löwdin's method, so counts and shares are approximate.", "Filled states per atom, of the shells that this analysis covers, with their centre, and in brackets their mean energies around the 10% and the 90% mark: Rh 4d, 9.1 electrons at −1.93 eV (−2.47 to −1.32); Zn 3d, 10.0 electrons at −7.34 eV (−7.39 to −7.27).", "Energies are from the Fermi level, and states are counted down to −12 eV, or −17 for Zn 3d. A shell may have gaps between its marks, and a little weight in a distant band can pull either one far out."]}, {"of": "the analysis of the Fermi level", "report": ["Our own script projected VASP's r²SCAN states of our DFT code's structure on free atoms' orbitals, made orthogonal by Löwdin's method, so counts and shares are approximate.", "States at the Fermi level, per eV and per atom of each element: Ca 3d 0.365, Rh 4d 0.243 and Zn 3d 0.006. So the states there are 44% Ca 3d, 10% Rh 4d and 46% in other orbitals. The d shell of Ca is wide enough to take in part of its neighbours' states, so its share can be too high.", "All the states, of both spins, per eV and atom: 0.498 at the Fermi level. Below it they average 0.487 over 0.3 eV and 0.495 over 1.5 eV, and above it 0.566 and 0.793.", "Within 1.5 eV of the Fermi level, and averaged over about 0.1 eV, that density is highest (1.27) at +1.45 eV. It is lowest (0.43) at −0.40 eV."]}], "notes_on_the_results": {"notes": ["Within 1.5 eV of the Fermi level the density of states, per eV and atom and averaged over about 0.1 eV, is highest (1.28) at +1.45 eV. Within 1.5 eV of the Fermi level it is lowest (0.43) at −0.40 eV.", "The rest of the states lies in shells that aren't named, such as most elements' outer s, or in no orbital, as between the atoms. At the Fermi level it is so large that the named shells are a poor description. Most metals' empty p shells aren't projected on, so their neighbours' counts and shares take in part of that weight."]}, "run_times": {"this_property": ["Our DFT code, r²SCAN single point with density of states, 2 runs (10 atoms, 192 k-points, 1,050-point k-mesh for the density of states): 43 to 49 s each on 16 vCPUs (Intel Xeon).", "Of these, the runs added for the analysis of the shells (methods run: r²SCAN) used 13 vCPU-minutes.", "Of these, the runs added for the analysis of the Fermi level (methods run: r²SCAN) used 11 vCPU-minutes.", "A calculation may also rest on runs that weren't added for it."]}}